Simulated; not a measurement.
{"formula": "Fe6O7F5", "space_group": "Pm", "property": "band gap", "method": {"name": "HSE06, without phonons or spin–orbit coupling", "program": "dft", "known_error": "In our tests on 44 magnetic insulators of 3d metals, HSE06 missed the measured gap, mostly an edge of absorption, by 0.7 eV on average, and was usually too wide."}, "notes": ["The least direct gap is taken within one spin.", "HSE06's band edges were sought on its k-mesh, at points where the ground state's bands lie at or near their edges, and where its own levels pointed to a narrower gap. So a place that symmetry doesn't fix is usually taken from those bands, and is only rough.", "Coordinates of k are in the reciprocal axes of the conventional cell.", "The remaining notes are on the crystal's structure and ground state.", "r²SCAN+U can choose the wrong magnetic order, or give one to a crystal that really has none."], "caution": "The crystal's structure or ground state is in some doubt; see the notes after the results.", "values": {"band_gap_eV": 1.78, "gap_type": "between opposite spins", "valence_top_at": "near k = (0.26, 0.5, 0.27)", "conduction_bottom_at": "near k = (0.19, 0.5, 0.19)", "least_direct_gap_eV": 2.09, "least_direct_gap_at": "zone-boundary point k = (0.5, 0.5, 0)", "sizes_of_the_largest_moments_within_atomic_spheres_μB": {"Fe": 3.97, "O": 0.14}}, "structure": {"cell": {"a": 4.672, "b": 8.958, "c": 4.697, "beta": 93.95}, "sites": [["Fe", "1a", 0, 0, 0], ["Fe", "1b", 0.4524, 0.5, 0.4863], ["Fe", "2c", 0.4066, 0.1756, 0.5153], ["Fe", "2c", 0.9506, 0.3274, 0.9815], ["O", "1a", 0.264, 0, 0.3142], ["O", "2c", 0.1433, 0.1693, 0.8032], ["O", "2c", 0.2484, 0.3457, 0.2975], ["O", "2c", 0.6404, 0.344, 0.6819], ["F", "1a", 0.6493, 0, 0.711], ["F", "1b", 0.1421, 0.5, 0.7965], ["F", "1b", 0.7514, 0.5, 0.1777], ["F", "2c", 0.7545, 0.1663, 0.1916]], "relaxed_in": "r²SCAN+U (U = 2.5 eV on Fe)", "starting_structure": "a calculated one from the Materials Project"}, "ground_state": {"method": "r²SCAN+U", "program": "dft", "energy_above_hull_meV_per_atom": 47, "band_gap_eV": 0.75, "magnetic_order": "ferrimagnetic", "kind_of_order_is_decided_in_this_method": false}, "notes_on_the_results": {"notes": ["The valence top is in the majority spin, and the conduction bottom in the other.", "At their nearest, the two edges' k-points lie 0.15 Å⁻¹ apart.", "The remaining notes are on the crystal's structure and ground state.", "The magnetic order is undecided, since the lowest states are too close to rank with confidence.", "The gap depends on the order: in r²SCAN+U and on the same k-points, another state, with opposed spins and no net moment, has a gap that is 0.31 eV wider."]}, "run_times": {"this_property": ["HSE06 single point with band energies (18 atoms, 48 k-points, bands at 8 k-points, spin-polarised): 65 s on 16 vCPUs (AMD EPYC)."]}}